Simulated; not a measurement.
{"material": "amorphous Ta₅₈Pb₄₂ oxide", "nominal_atomic_percent": {"O": 65.16, "Pb": 14.63, "Ta": 20.21}, "how_its_cells_were_made": "The learned potential PET-MAD-S 1.6 cooled 6 melts of about 99 atoms (starting temperature 4300 to 4400 K) at 94 to 98 K/ps, with its pressure corrected to DFT's, to 45% of their starting temperature, and then to 300 K in a few ps. VASP, in r²SCAN+rVV10 without spin, then relaxed each glass's atoms and volume at 0 K. Springs kept the hot anions from pairing. So fast a quench leaves more disorder than a real glass has, and the composition may really crystallise or unmix.", "cell": "Number 1 of 6. One cell's values scatter about the glass's.", "atoms_in_the_cell": {"O": 65, "Pb": 15, "Ta": 20}, "structure": {"method": "A learned potential's quench, last relaxed in r²SCAN+rVV10 by our DFT code.", "cubic_cell_side_angstrom": 11.572, "positions_angstrom": {"O": [[9.27, 2.13, 8.8], [2.92, 5.01, 5.74], [11.53, 9.08, 0.21], [4.39, 8.28, 2.52], [3.74, 7.61, 6.63], [8.59, 1.9, 4.94], [7.5, 10.35, 4.88], [11.06, 3.11, 10.78], [6.47, 0.51, 11.4], [9.1, 7.42, 4.33], [2.34, 10.77, 0.6], [1.3, 1.37, 10.54], [10.98, 8.7, 8.87], [3.14, 8.08, 9.24], [8.47, 0.67, 6.96], [3.03, 6.31, 11.52], [8.68, 1.94, 0.94], [0.98, 7.19, 2.72], [2.35, 1.99, 1.78], [10.33, 6.95, 6.66], [6.86, 3.15, 6.27], [9.48, 9.71, 6.42], [0.97, 4.93, 7.59], [10.1, 3.6, 6.49], [7.07, 3.32, 10.82], [6.55, 9.39, 1.41], [0.98, 10.16, 7.06], [6.44, 9.44, 9.59], [5.9, 0.66, 8.05], [5.37, 3.99, 4.04], [5.5, 7.57, 11.27], [3.35, 5.46, 8.67], [5.35, 3.4, 8.41], [9.5, 11.54, 3.37], [7.93, 4.16, 8.2], [2.56, 4.87, 2.35], [0.06, 3.81, 1.61], [7.8, 5.85, 10.34], [0.05, 8.99, 5.02], [5.05, 5.81, 1.71], [2.36, 3.74, 11.41], [6.7, 1.83, 2.66], [5.84, 6.46, 8.93], [1.13, 10.17, 3.12], [4.87, 4.82, 10.67], [10.98, 0.12, 5.46], [10.22, 5.86, 2.41], [6.63, 7.06, 3.56], [2.91, 10.07, 5.47], [10.83, 6.35, 10.84], [0.4, 4.78, 4.39], [8.69, 8.46, 10.93], [10.62, 11.53, 10.06], [1.55, 0.8, 4.19], [5.55, 1.45, 5.09], [3.48, 10.47, 8.32], [5.02, 3.04, 1.05], [1.29, 7.69, 7.19], [3.79, 0.03, 2.84], [8.03, 4.37, 3.74], [3.48, 2.13, 6.82], [7.83, 6.66, 1.43], [0.12, 0.92, 1.49], [8.26, 7.76, 8.25], [0.5, 1.89, 8.04]], "Pb": [[5.11, 10.22, 11.29], [2.94, 3.12, 9.07], [10.77, 8.62, 2.93], [7.74, 11.37, 9.09], [3.54, 2.31, 4.05], [4.33, 6.08, 4.08], [2.39, 8.23, 1.26], [10.68, 1.93, 3.54], [4.99, 10.15, 4.01], [9.55, 11.4, 1.02], [0.94, 3.17, 6.13], [9.48, 4.68, 0.23], [10.35, 5.36, 8.21], [7.63, 8.22, 5.91], [1.34, 10.63, 10.08]], "Ta": [[5.31, 2.01, 7.0], [2.01, 0.09, 2.18], [0.64, 5.31, 2.73], [6.07, 7.62, 1.7], [3.93, 4.57, 0.84], [4.11, 6.72, 10.02], [11.01, 8.6, 6.89], [8.97, 11.38, 5.27], [1.02, 2.54, 0.47], [8.42, 6.14, 3.16], [1.05, 10.72, 5.08], [2.78, 9.22, 7.27], [10.5, 8.14, 10.6], [10.99, 1.69, 9.49], [2.48, 6.11, 7.12], [8.63, 2.67, 7.02], [7.27, 7.72, 9.74], [6.8, 2.07, 0.71], [6.58, 4.58, 9.48], [6.83, 2.85, 4.23]]}}, "density": {"method": "The volume that VASP's r²SCAN+rVV10 gave after the learned potential's quench.", "known_error": "It was 4% from the measured density (root mean square) in 45 oxide glasses and dense films.", "g_per_cm3": 8.32}, "thermal_conductivity": {"method": "Calculated by the harmonic theory of Allen and Feldman, in r²SCAN+rVV10 without spin, by our plane-wave PAW DFT code. That relaxed the cell's atoms again at its volume, to 0.003 eV/Å, and found its force constants by perturbation theory, at 500 eV and Γ. They were interpolated to 4×4×4 wavevectors, with the long-ranged forces of the Born charges. A mode's diffusivity sums its couplings to the others by the heat flux, and we gave that sum's delta function a Gaussian's standard deviation of 0.89 meV, which is four spacings of the lower half of the modes. The modes have Bose–Einstein statistics, and the structure is frozen at every temperature. Anharmonicity, the long free paths of sound waves, any electrons' heat and a film's interfaces are left out.", "known_error": "It usually reads low, and it failed its check on films. For about 55 bulk oxide glasses at room temperature, it gave a median 0.8 of the measured value, and 0.65 to 1.1 for eight in ten. About a quarter of those were measured as diffusivities, which we multiplied by our own heat capacities. For 19 oxide and nitride films the median was 0.8 too, but that range was 0.5 to 1.6, and it predicted the changes between one laboratory's films no better than assuming none. In–Zn and In–Ga–Zn oxides read 0.45 to 0.75, and no oxide of Hf or Zr could be checked. Other temperatures are nearly unchecked, and the cold values can be much lower still, as Si₃N₄'s was at 100 K.", "at_300_k_w_per_m_k": 0.528, "along_x_y_and_z_at_300_k_w_per_m_k": [0.554, 0.483, 0.546], "by_temperature_w_per_m_k": {"100 K": 0.292, "150 K": 0.382, "200 K": 0.447, "250 K": 0.494, "300 K": 0.528, "400 K": 0.57, "500 K": 0.594, "600 K": 0.609}}, "dielectric_response": {"method": "Perturbation theory in r²SCAN+rVV10 by our DFT code, on a shifted 2×2×2 mesh, with the ions' part from the harmonic modes at Γ. One soft mode can dominate that part in a cell.", "known_error": "These weren't themselves checked against measurements. In 356 oxide cells both constants were a median 2% above those of a method in VASP, whose static constant erred by about 25% against measured oxides. That one was 1.6 to 1.8 times too high for five of nine films with much La or Zr, and only 0.4 to 0.6 of the four highest measured constants, those of Nb₂O₅, SrTa₂O₆, LaLuO₃ and a bismuth borate.", "electronic_dielectric_constant": 4.62, "static_dielectric_constant": 28.5, "mean_born_charges_e": {"O": -2.55, "Pb": 3.34, "Ta": 5.77}}, "run_times": ["r²SCAN+rVV10 relaxation, perturbation theory with a field and Allen–Feldman sums in our DFT code (100 atoms): 735 s on 16 vCPUs (AMD EPYC)."]}